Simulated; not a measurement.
{"formula": "WSeS", "space_group": "P-6m2", "property": "Bader charges", "method": {"name": "r²SCAN+rVV10, with Bader's analysis of the density", "program": "our DFT code", "known_error": "In our tests on over 100 crystals, our DFT code's and VASP's mean charges of an element differed by 0.01 e in the median, and by about 0.3 e at most, in perchlorates, where our DFT code's match a calculation with all the electrons."}, "notes": ["Sites are numbered by element in the order of the structure's list, and are given only where an element's atoms differ by 0.05 e or more.", "A Bader charge is not an oxidation state: in a salt it's usually smaller, and in an alloy it also counts how the atoms share the space.", "Our own script averages the atoms' charges, and gives any maximum of the density on a bond between two like atoms of a non-metal or metalloid to those atoms.", "The values leave out spin–orbit coupling.", "The remaining notes are on the crystal's structure and ground state.", "With spin–orbit coupling a gap in r²SCAN+rVV10 is usually too narrow, so it needn't be nearer the real one than the gap without."], "caution": "The crystal's structure or ground state is in some doubt; see the notes after the results.", "structure": {"cell": {"a": 3.232, "c": 12.826}, "sites": [["W", "1a", 0, 0, 0], ["W", "1d", "1/3", "2/3", 0.5], ["Se", "2g", 0, 0, 0.3682], ["S", "2h", "1/3", "2/3", 0.1203]], "relaxed_in": "r²SCAN+rVV10", "starting_structure": "a calculated one from the Alexandria database"}, "values": {"mean_charges_e": {"W": 1.31, "Se": -0.57, "S": -0.74}, "charges_of_unlike_sites_e": {"W1": 1.48, "W2": 1.15}, "mean_basin_volumes_Å3": {"W": 13.4, "Se": 23.1, "S": 21.4}}, "ground_state": {"method": "r²SCAN+rVV10", "program": "our DFT code", "energy_above_hull_meV_per_atom": 13, "magnetic_order": "none"}, "notes_on_the_results": {"notes": ["The remaining notes are on the crystal's structure and ground state.", "The crystal's relaxation began in space group P3m1 with 6 atoms in the primitive cell, and ended within 0.03 Å of the higher symmetry of space group P-6m2.", "At its size, the gap in r²SCAN+rVV10 is typically 20 to 40% too narrow, by our tests, and can be under half the real one."]}, "run_times": {"this_property": ["Our DFT code, r²SCAN+rVV10 single point with Bader charges (6 atoms, 432 k-points): 15 s on 4 vCPUs (AMD EPYC)."]}}